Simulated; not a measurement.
{"title": "GeH₃(g) + H* → GeH₄(g), at a surface Ge atom next to Si on H-covered Si(001)-2×1", "sort": "abstraction by a radical", "process": "epitaxy on Si from the vapour, or its doping, pretreatment or contamination", "equation": "GeH₃(g) + H* → GeH₄(g)", "surface": "H-covered Si(001)-2×1: rows of dimers, eight to a cell. Each dangling bond bears H. The site is the two atoms of one dimer (Ge and Si), which each bear H. The step takes place at the first of those two atoms. In the equation, * marks a group on the surface.", "molecules": ["the germyl radical"], "series": [{"series": "abstraction by a radical, as the reaction changes (crystal: Si; face: (001)-2×1; cover of the other sites: H; at a surface Ge atom next to Si)", "what_changes": "the reaction", "here": "GeH₃(g) + H* → GeH₄(g)"}, {"series": "abstraction by a radical, as the site's atoms change (reaction: GeH₃(g) + H* → GeH₄(g); crystal: Si; face: (001)-2×1; cover of the other sites: H)", "what_changes": "the site's atoms", "here": "at a surface Ge atom next to Si"}], "method": {"slab": "The slab has 7 atomic layers, and was built at the bulk's r²SCAN+rVV10 lattice constants. Its lowest two layers are held, as is the underside's ending of H. The top's reconstruction and cover were chosen, and weren't tested against others. For this record DFT relaxed all but the 64 held atoms of the slab's 160 (GeSi₁₁₁H₄₈), in a periodic cell of 15.37 by 15.37 Å at 90° (2.36 nm²) that is 25 Å high. Any DFT that went into making the slab beforehand, as for its lattice constants, was done in our DFT code, another plane-wave PAW code.", "dft": "Plane-wave PAW DFT in VASP 6.6.1, with a cutoff of 500 eV, the single k-point (0.25, 0.25), Gaussian smearing of 0.02 eV and a dipole correction. Each gas is one molecule in a box, at the same cutoff. The PAW datasets are VASP's Ge_d, H_GW and Si, whose projectors are applied in real space on slabs. Structures were converged on r²SCAN+rVV10's own forces, to 0.03 eV/Å unless a doubt says otherwise, by our optimiser, in which a learned potential only chooses the next point. Each energy is then a single point from a fresh start, with its total moment held at a whole number. Where a closed shell on a slab had orbitals that polarise easily, or a narrow gap, a start with opposed moments was tried too, and a triplet if that won, if the gap was narrow or, in r²SCAN+rVV10, if one atom had filled and empty levels close together. A molecule with a small gap was tried at other total moments. Other methods began from r²SCAN+rVV10's moments, and on a slab kept an open shell's total. The lowest state is given, and that search can miss a lower one. The values in HSE06-D3(BJ), rev-vdW-DF2 and RPBE are such single points on r²SCAN+rVV10's structures, and not those methods' own minima or saddles. RPBE has no dispersion term, so can put a state that dispersion binds, as it does a large adsorbed molecule, far too high. Short launches in RPBE start each run, seed its spins, and print the charges of r²SCAN+rVV10's orbitals, which they then hold still. Their energies and forces, of which VASP can warn, aren't used.", "search": "Paths were searched with the potential PET-MAD (PET-MAD-S 1.6, learned from r²SCAN without spin), with D3(BJ) added. From 1 choice of reacting atoms it relaxed 80 poses with the bonds half made, tried to climb from 16 of them to saddles, and drove the bonds from 10 other starts, and found 10 paths, repeats included. One of the lowest paths was then tried in DFT. Each saddle has a negative curvature in DFT, and was followed down on both sides. A lower path, or another reaction altogether, may exist. Any barrier between the gas and the path's start wasn't searched for in DFT.", "clusters": "A value “on a cluster” is the slab's in HSE06-D3(BJ), plus the named method's less HSE06-D3(BJ)'s on H13Ge2Si3, which is cut from each structure around the reacting atoms, with H on its 8 cut bonds. A gas is its own cluster. Those runs are PySCF's, all-electron and scalar-relativistic (X2C), with density fitting and no counterpoise correction. The functionals are in x2c-TZVPPall with added diffuse functions, and the VV10 and rVV10 terms are evaluated on densities that were converged without them. CCSD(T) is on restricted Hartree–Fock orbitals in x2c-TZVPPall, with a frozen core, and without the empty natural orbitals that MP2 and HSE06 hardly fill. MP2 adds those orbitals and the step to x2c-QZVPPall with diffuse functions, without extrapolating. Whatever the cluster leaves out, such as most of a molecule's binding by dispersion, stays the hybrid's. As a test of the cut, the change from r²SCAN+rVV10 to HSE06-D3(BJ) in the reaction energy differs by 0.03 eV between cluster and slab, or 6% of that value. In six other cases, ωB97M-V's values on a cluster lay a mean 0.07 eV (6%) from its values on the whole slab in our DFT code, mostly binding more, and 0.19 eV (25%) for one adsorption.", "zero_point_terms": "They are harmonic, from the vibrations of 10 atoms at and around the reacting bonds, with all the others held. Each is for r²SCAN+rVV10's own states, and needn't suit a method whose value is between others. DFT's are from central differences of 0.03 Å, which soften the turning of an X–H, so that a free H₂'s or HF's reads up to about 200i cm⁻¹. "}, "known_errors": ["This sort of step missed our check against measurements. Against 3 measured activation energies for an H atom to take hydrogen from silicon or diamond, with zero-point terms added and the lowest of our mechanisms for each, r²SCAN+rVV10 was off by 0.15 eV on average (131% of their mean size), and too low in each. Most of that error is diamond's, as silicon has almost no barrier. These checks, and any counts of repeated searches, are from calculations in our DFT code, another code. On our DFT code's structures for 81 cases, VASP's barriers and energies differed from that code's by a mean 0.016 eV in r²SCAN+rVV10 (1.4% of their mean size), by 0.009 eV or less in HSE06-D3(BJ) and RPBE (under 1%), and by 0.031 eV in rev-vdW-DF2 (3%). In the 38 quickest of 64 cases that were repeated whole, r²SCAN+rVV10's values differed by a median 0.013 eV (1%). But three of those searches ended with another path or site, and had values up to fourfold, or 1.5 eV, apart.", "In 94 random steps of this kind, a second search with two to four times the tries found a path more than 0.1 eV lower, or one with no barrier, in 6, where barriers averaged 1.0 eV. Six slower ones hadn't ended, and neither search can find a mechanism that wasn't among its routes.", "In our DFT code, a finer k-mesh moved barriers and reaction energies by under 0.01 eV on average (under 1%), and by 0.17 eV at most.", "Energies are electronic ones, extrapolated to no smearing, with no zero-point, thermal or entropy terms and no spin–orbit coupling. They hold for this slab and coverage, and the slab's size wasn't varied for this case."], "doubts": ["Some of these results are doubtful; see the notes after them."], "reacting_bonds": {"site_and_mechanism": "the radical bonds to the H atom", "bonds_to_form": ["Ge161–H159"], "bonds_to_break": ["Ge11–H159"]}, "outcome": "One saddle was found on the path. The path's largest rise is from the path's end to the products apart.", "values": [{"quantity": "barrier", "definition": "The energy of the saddle less that of the path's start.", "eV": {"r²SCAN+rVV10": 0.02, "CCSD(T) on a cluster": 0.09, "HSE06-D3(BJ)": 0.03, "rev-vdW-DF2": 0.0, "RPBE": 0.01, "ωB97M-V on a cluster": 0.07}, "agreement": "The slab's 3 methods with dispersion span 0.03 eV.", "zero_point_term_to_add_eV": {"r²SCAN+rVV10": -0.03}}, {"quantity": "saddle's energy from the gas", "definition": "The energy of the saddle less that of the reactants apart. It's negative where the saddle lies below the gas's level.", "eV": {"r²SCAN+rVV10": -0.19, "CCSD(T) on a cluster": -0.21, "HSE06-D3(BJ)": -0.3, "rev-vdW-DF2": -0.23, "RPBE": 0.13, "ωB97M-V on a cluster": -0.22}, "agreement": "The slab's 3 methods with dispersion agree on the sign, and span 0.11 eV, or 58% of r²SCAN+rVV10's value. RPBE, without dispersion, has the opposite sign to r²SCAN+rVV10.", "zero_point_term_to_add_eV": {"r²SCAN+rVV10": 0.0}}, {"quantity": "reverse barrier", "definition": "The energy of the saddle less that of the path's end.", "eV": {"r²SCAN+rVV10": 0.5, "CCSD(T) on a cluster": 0.54, "HSE06-D3(BJ)": 0.51, "rev-vdW-DF2": 0.54, "RPBE": 0.63, "ωB97M-V on a cluster": 0.53}, "agreement": "The slab's 3 methods with dispersion span 0.04 eV, or 8% of r²SCAN+rVV10's value.", "zero_point_term_to_add_eV": {"r²SCAN+rVV10": -0.06}}, {"quantity": "largest rise", "definition": "Each method's own largest rise from one state to a later one, between the reactants and the products, among the states that it calculated. In r²SCAN+rVV10 it's from the path's end to the products apart.", "eV": {"r²SCAN+rVV10": 0.15, "CCSD(T) on a cluster": 0.2, "HSE06-D3(BJ)": 0.25, "rev-vdW-DF2": 0.18, "RPBE": 0.13, "ωB97M-V on a cluster": 0.21}, "agreement": "The slab's 3 methods with dispersion span 0.10 eV, or 67% of r²SCAN+rVV10's value.", "zero_point_term_to_add_eV": {"r²SCAN+rVV10": 0.0}}, {"quantity": "adsorption energy", "definition": "The energy of the path's start less that of the reactants apart. It's negative where the gas binds, before it reacts. Only places near the reacting sites were searched.", "eV": {"r²SCAN+rVV10": -0.21, "CCSD(T) on a cluster": -0.29, "HSE06-D3(BJ)": -0.33, "rev-vdW-DF2": -0.23, "RPBE": 0.11, "ωB97M-V on a cluster": -0.3}, "agreement": "The slab's 3 methods with dispersion agree on the sign, and span 0.12 eV, or 57% of r²SCAN+rVV10's value. RPBE, without dispersion, has the opposite sign to r²SCAN+rVV10.", "zero_point_term_to_add_eV": {"r²SCAN+rVV10": 0.03}}, {"quantity": "reaction energy", "definition": "The energy of the products apart less that of the reactants apart. It's negative where the step releases energy. The surface after was relaxed from this path's end, and may not be in its lowest form.", "eV": {"r²SCAN+rVV10": -0.53, "CCSD(T) on a cluster": -0.55, "HSE06-D3(BJ)": -0.55, "rev-vdW-DF2": -0.58, "RPBE": -0.58, "ωB97M-V on a cluster": -0.54}, "agreement": "The slab's 3 methods with dispersion agree on the sign, and span 0.05 eV, or 9% of r²SCAN+rVV10's value. RPBE, without dispersion, has the same sign as r²SCAN+rVV10.", "zero_point_term_to_add_eV": {"r²SCAN+rVV10": 0.06}}, {"quantity": "reaction energy before anything leaves", "definition": "The energy of the path's end less that of the reactants apart.", "eV": {"r²SCAN+rVV10": -0.69, "CCSD(T) on a cluster": -0.75, "HSE06-D3(BJ)": -0.81, "rev-vdW-DF2": -0.77, "RPBE": -0.51, "ωB97M-V on a cluster": -0.76}, "agreement": "The slab's 3 methods with dispersion agree on the sign, and span 0.12 eV, or 17% of r²SCAN+rVV10's value. RPBE, without dispersion, has the same sign as r²SCAN+rVV10.", "zero_point_term_to_add_eV": {"r²SCAN+rVV10": 0.06}}, {"quantity": "desorption energy of what leaves", "definition": "The energy of the products apart less that of the path's end. It includes the surface's relaxation afterwards, and no barrier to it was searched for.", "eV": {"r²SCAN+rVV10": 0.15, "CCSD(T) on a cluster": 0.2, "HSE06-D3(BJ)": 0.25, "rev-vdW-DF2": 0.18, "RPBE": -0.07, "ωB97M-V on a cluster": 0.21}, "agreement": "The slab's 3 methods with dispersion agree on the sign, and span 0.10 eV, or 67% of r²SCAN+rVV10's value. RPBE, without dispersion, has the opposite sign to r²SCAN+rVV10.", "zero_point_term_to_add_eV": {"r²SCAN+rVV10": 0.0}}], "rate_constants": {"about": "log₁₀ of rates in s⁻¹ over one saddle at one site, by harmonic transition-state theory. Each takes its method's energies, and r²SCAN+rVV10's quantum vibrations of the atoms that the zero-point terms cover, with those under 50 cm⁻¹ raised to that. The spread is that of the methods with dispersion. It isn't the whole error, since tunnelling, other paths, anharmonic motion and the other atoms' entropy are left out. None is given where a barrier is too low for the theory, or from a molecule that the method binds by under 3kT. They haven't been checked against measurements, and aren't rates of growth or etching.", "tables": [{"of": "Backwards from the path's end over the saddle. The molecule can desorb instead, so this doesn't rank gases by how readily they react.", "rates": [{"celsius": 400, "log10_per_second": {"r²SCAN+rVV10": null, "CCSD(T) on a cluster": 8.3, "HSE06-D3(BJ)": 8.5, "rev-vdW-DF2": 8.3, "RPBE": null, "ωB97M-V on a cluster": 8.3}}, {"celsius": 600, "log10_per_second": {"r²SCAN+rVV10": null, "CCSD(T) on a cluster": null, "HSE06-D3(BJ)": 9.3, "rev-vdW-DF2": null, "RPBE": null, "ωB97M-V on a cluster": null}}]}]}, "notes": ["HSE06-D3(BJ)'s exact exchange is on VASP's coarser grid (PRECFOCK = Fast). "], "states": {"about": "All of these are r²SCAN+rVV10's, unless a key names another method. An atom's number is its place in the cell, and a bonded neighbour is any atom within about 1.3 times the sum of the covalent radii, which at a saddle can be a mere contact. Energies count from the surface before the step, with any arriving gas far away. An imaginary wavenumber is from DFT's curvature along a direction that the optimiser's model gave, so its size is roughly a lower limit. Stiff vibrations are the harmonic ones above 1300 cm⁻¹, of the atoms around the reacting bonds alone. An atom's moment is that within its Voronoi cell. A slab's gap and edges are those of the whole thin slab at its k-points, surface states and underside included, so they aren't the material's own. Those points omit Γ, so they can overstate even the slab's gap, and serve only to compare states. Where a molecule has no bound empty level, its LUMO is a state of its box. The dipole is the whole cell's, and is positive where its positive end is on top. Bader's charges are left out where their basins were doubtful, and on a slab with covalent bonds between like atoms, where their signs can mislead. Hirshfeld's are on another scale, and are usually several times smaller. ", "in_order": [{"state": "the surface before the step", "is": "a minimum", "lengths_Å": {"Ge11–H159": 1.54}, "stiff_vibrations_per_cm": [2064, 2159], "bonded_neighbours_Å": {"Ge11": "H159 1.54, Si23 2.39, Si27 2.39, Si12 2.45", "H159": "Ge11 1.54"}, "hirshfeld_charges_e": {"Ge11": 0.05, "H159": -0.06}, "gap_eV": {"r²SCAN+rVV10": 1.98, "HSE06-D3(BJ)": 2.41}, "band_edges_from_the_vacuum_eV": {"r²SCAN+rVV10": {"highest_filled": -5.38, "lowest_empty": -3.39}, "HSE06-D3(BJ)": {"highest_filled": -5.62, "lowest_empty": -3.2}}, "dipole_e_Å": 0.21}, {"state": "the arriving gas", "is": "a molecule of GeH₃", "stiff_vibrations_per_cm": [2094, 2145, 2147], "bonded_neighbours_Å": {"Ge161": "H164 1.53, H163 1.53, H162 1.53"}, "hirshfeld_charges_e": {"Ge161": 0.19}, "moments_muB": {"molecule": 1.0, "Ge161": 0.68, "H162": 0.11, "H163": 0.11, "H164": 0.11}, "homo_lumo_gap_eV": {"r²SCAN+rVV10": 2.29, "HSE06-D3(BJ)": 2.73}}, {"state": "the path's start", "is": "a minimum", "energy_eV": -0.21, "lengths_Å": {"Ge161–H159": 3.05, "Ge11–H159": 1.54}, "stiff_vibrations_per_cm": [2068, 2084, 2135, 2139, 2158], "bonded_neighbours_Å": {"Ge11": "H159 1.54, Si23 2.39, Si27 2.39, Si12 2.45", "H159": "Ge11 1.54", "Ge161": "H164 1.53, H163 1.53, H162 1.53"}, "hirshfeld_charges_e": {"Ge11": 0.05, "H159": -0.06, "Ge161": 0.2}, "moments_muB": {"cell": 1.0, "Ge161": 0.61}, "gap_eV": {"r²SCAN+rVV10": 1.75, "HSE06-D3(BJ)": 2.24}, "dipole_e_Å": 0.2}, {"state": "the saddle", "is": "a saddle", "energy_eV": -0.19, "lengths_Å": {"Ge161–H159": 2.49, "Ge11–H159": 1.56}, "angles_deg": {"Ge11–H159–Ge161": 141}, "stiff_vibrations_per_cm": [1880, 2079, 2131, 2133, 2161], "bonded_neighbours_Å": {"Ge11": "H159 1.56, Si23 2.39, Si27 2.39, Si12 2.45", "H159": "Ge11 1.56", "Ge161": "H164 1.53, H162 1.53, H163 1.53"}, "hirshfeld_charges_e": {"Ge11": 0.05, "H159": -0.07, "Ge161": 0.2}, "moments_muB": {"cell": 1.0, "Ge161": 0.5}, "gap_eV": {"r²SCAN+rVV10": 1.62, "HSE06-D3(BJ)": 2.07}, "dipole_e_Å": 0.18}, {"state": "the path's end", "is": "a minimum", "energy_eV": -0.69, "lengths_Å": {"Ge161–H159": 1.53, "Ge11–H159": 2.85}, "stiff_vibrations_per_cm": [2086, 2154, 2161, 2168, 2172], "bonded_neighbours_Å": {"Ge11": "Si27 2.39, Si23 2.39, Si12 2.45", "H159": "Ge161 1.53", "Ge161": "H162 1.52, H164 1.52, H163 1.52, H159 1.53"}, "hirshfeld_charges_e": {"Ge11": 0.03, "H159": -0.07, "Ge161": 0.24}, "moments_muB": {"cell": 1.0, "Ge11": 0.52}, "gap_eV": {"r²SCAN+rVV10": 0.99, "HSE06-D3(BJ)": 1.34}, "dipole_e_Å": 0.22}, {"state": "the surface after the step", "is": "a minimum", "stiff_vibrations_per_cm": [2160], "bonded_neighbours_Å": {"Ge11": "Si23 2.39, Si27 2.39, Si12 2.45"}, "hirshfeld_charges_e": {"Ge11": 0.01}, "moments_muB": {"cell": 1.0, "Ge11": 0.6}, "gap_eV": {"r²SCAN+rVV10": 1.02, "HSE06-D3(BJ)": 1.39}, "band_edges_from_the_vacuum_eV": {"r²SCAN+rVV10": {"highest_filled": -5.1, "lowest_empty": -4.08}, "HSE06-D3(BJ)": {"highest_filled": -5.28, "lowest_empty": -3.89}}, "dipole_e_Å": 0.2}, {"state": "the leaving gas", "is": "a molecule of GeH₄", "lengths_Å": {"Ge161–H159": 1.52}, "stiff_vibrations_per_cm": [2156, 2172, 2173, 2174], "bonded_neighbours_Å": {"H159": "Ge161 1.52", "Ge161": "H162 1.52, H164 1.52, H159 1.52, H163 1.52"}, "hirshfeld_charges_e": {"H159": -0.06, "Ge161": 0.25}, "homo_lumo_gap_eV": {"r²SCAN+rVV10": 8.43, "HSE06-D3(BJ)": 8.66}}]}, "structures": {"about": "Positions in Å of the reacting groups and the atoms that hold them, with the vacuum along +z. The slab is periodic in its plane, so two bonded atoms may be printed a cell apart. The minima and saddles are r²SCAN+rVV10's.", "the path's start": "Ge11 8.42 7.68 15.02; Si12 10.86 7.69 14.98; Si23 7.80 5.74 13.76; Si27 7.79 9.63 13.78; H159 7.90 7.65 16.47; Ge161 5.66 9.25 17.77; H162 4.41 9.93 18.33; H163 6.93 9.99 18.18; H164 5.71 7.79 18.21", "the saddle": "Ge11 8.42 7.68 15.01; Si12 10.86 7.69 14.99; Si23 7.79 5.74 13.75; Si27 7.79 9.63 13.76; H159 7.79 7.72 16.43; Ge161 6.14 9.00 17.79; H162 5.02 9.99 17.46; H163 7.26 9.70 18.56; H164 5.60 7.80 18.58", "the path's end": "Ge11 8.42 7.68 15.00; Si12 10.87 7.69 14.98; Si23 7.78 5.74 13.76; Si27 7.78 9.63 13.76; H159 6.75 8.43 17.18; Ge161 5.92 9.07 18.30; H162 5.00 10.12 17.70; H163 6.85 9.72 19.31; H164 5.09 8.00 18.99"}, "notes_on_the_results": {"doubts": ["One of the potential's lowest adsorbed complexes reacted as DFT relaxed it, by this step or another, so there may be a way with no barrier, or a deeper well before the saddle."]}, "run_times": ["relaxations with the learned potential PET-MAD and D3(BJ) (160 atoms): 31 s on 8 vCPUs (AMD EPYC).", "search for the step's paths with the learned potential PET-MAD and D3(BJ) (164 atoms): 1,051 s on 16 vCPUs (AMD EPYC).", "single points of a molecule or a capped cluster in HSE06-D3(BJ), ωB97M-V, r²SCAN+rVV10, in a triple-zeta basis, in PySCF, 7 runs (4 to 18 atoms): 24 to 334 s each on 8 vCPUs (AMD EPYC, Intel Xeon).", "CCSD(T) of a molecule or a capped cluster in a triple-zeta basis, with MP2 in a quadruple-zeta one, in PySCF, 3 runs (4 to 14 atoms): 15 to 134 s each on 8 vCPUs (AMD EPYC, Intel Xeon).", "CCSD(T) of a molecule or a capped cluster in a triple-zeta basis, with MP2 in a quadruple-zeta one, in PySCF, 4 runs (13 to 18 atoms): 556 to 2,083 s each on 16 vCPUs (AMD EPYC, Intel Xeon)."]}